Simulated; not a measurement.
{"formula": "Ni4Au2Sn7", "space_group": "C2/m", "property": "relaxed structure and formation energy", "method": {"name": "r²SCAN", "program": "dft", "known_error": "On alloys and other crystals with few anions or none in our tests, it missed measured formation enthalpies by 0.05 eV per atom and volumes by 1.5% on average. Its competing phases and elements may have used any of our builds. Put on one zero, their energies agreed within 0.13 meV per atom in nine of ten, but about one magnetic run in fifty ended in another state."}, "notes": ["A learned potential took the relaxation's first steps, and DFT finished it. No distortion of lower symmetry was looked for, except any that an order of spins or orbitals brings, so the crystal may be unstable against one.", "The values with spin–orbit coupling rest on a further run, with no atom moved. All the others leave it out.", "The hull is built from a list of measured and predicted phases of these elements, in the same method. Most of those were relaxed by a learned potential and then loosely by DFT, which in a few left the potential's cell as it was.", "In our tests the cohesive energies of 22 transition metals missed by 0.4 eV per atom on average, and a compound carries its elements' errors in proportion.", "The states at the Fermi level are averaged over about 0.1 eV.", "A label such as Ni1 counts that element's sites, in the structure's order.", "The formation energy is relative to ferromagnetic fcc Ni, fcc Au and grey Sn.", "Our list of phases has no other structure of this formula, so none was compared.", "r²SCAN puts grey tin, the reference for Sn, about 0.1 eV per atom too far below white tin, the metal (against the real difference in Mehl et al., arXiv:2010.07168). So a metal's formation energy can be about 0.1 eV too high for each Sn atom, as our fit to measured intermetallics also finds, with a wide scatter. That changes its energy above the hull only where elemental Sn is a competing phase."], "values": {"formation_energy_eV_per_atom": -0.163, "energy_above_hull_meV_per_atom": 27, "cohesive_energy_eV_per_atom": 3.88, "band_gap_eV": 0.0, "states_at_fermi_level_per_eV_per_atom": 0.34, "unenhanced_sommerfeld_coefficient_mJ_per_K2_per_mol_of_atoms": 0.81, "density_g_per_cm3": 9.66, "volume_Å3_per_atom": 19.3, "magnetic_order": "none", "formation_energy_with_spin_orbit_eV_per_atom": -0.164, "band_gap_with_spin_orbit_eV": 0.0, "states_at_fermi_level_with_spin_orbit_per_eV_per_atom": 0.34, "dimensions_of_bonding": 3, "is_polar": false, "nearest_neighbours_Å": {"Ni–Sn": 2.59, "Ni–Au": 2.64}, "neighbours": {"Ni1": "7 Sn at 2.59 to 2.72 Å and 1 Au at 2.70 Å", "Ni2": "6 Sn at 2.59 to 2.69 Å and 2 Au at 2.64 and 2.79 Å", "Au": "3 Ni (1 at 2.64, 1 at 2.70 and 1 at 2.79 Å) and 6 Sn (2 at 2.85, 2 at 2.87 and 2 at 3.08 Å)", "Sn1": "4 Ni at 2.59 Å, 2 Sn at 3.05 Å and 4 Au at 3.08 Å", "Sn2": "4 Ni (1 at 2.59, 2 at 2.60 and 1 at 2.66 Å) and 6 Sn at 2.95 to 3.18 Å", "Sn3": "3 Ni (1 at 2.69 and 2 at 2.72 Å), 3 Au (2 at 2.85 and 1 at 2.87 Å) and 3 Sn (2 at 3.18 and 1 at 3.33 Å)", "Sn4": "4 Ni (1 at 2.63, 2 at 2.64 and 1 at 2.65 Å), 1 Au at 2.87 Å and 5 Sn (2 at 3.06, 2 at 3.13 and 1 at 3.33 Å)"}, "shortest_distances_of_other_pairs_Å": {"Ni–Ni": 3.04}, "lowest_mixture_of_other_formulas": [{"formula": "Ni2AuSn4", "space_group": "R-3m", "share_of_atoms": 0.615, "formation_energy_eV_per_atom": -0.181, "structure_is_from": "the Materials Project"}, {"formula": "NiAuSn2", "space_group": "P-3m1", "share_of_atoms": 0.264, "formation_energy_eV_per_atom": -0.196, "structure_is_from": "the Materials Project"}, {"formula": "Ni6Sn5", "space_group": "C2/c", "share_of_atoms": 0.121, "formation_energy_eV_per_atom": -0.226, "structure_is_from": "our own calculations"}], "energy_above_that_mixture_meV_per_atom": 27}, "structure": {"cell": {"a": 14.487, "b": 4.191, "c": 9.05, "beta": 114.07}, "sites": [["Ni", "4i", 0.1642, 0, 0.6041], ["Ni", "4i", 0.4922, 0, 0.1624], ["Au", "4i", 0.3298, 0, 0.8865], ["Sn", "2a", 0, 0, 0], ["Sn", "4i", 0.0047, 0, 0.6657], ["Sn", "4i", 0.3155, 0, 0.1932], ["Sn", "4i", 0.337, 0, 0.5739]], "relaxed_in": "r²SCAN", "before_relaxation": {"source": "a guess, made by putting other elements into another crystal's structure, and relaxing or resizing it with learned potentials", "space_group": "C2/m", "cell": {"a": 14.481, "b": 4.216, "c": 9.04, "beta": 114.25}, "sites": [["Ni", "4i", 0.1632, 0, 0.6038], ["Ni", "4i", 0.4938, 0, 0.1605], ["Au", "4i", 0.3287, 0, 0.8867], ["Sn", "2a", 0, 0, 0], ["Sn", "4i", 0.0046, 0, 0.6675], ["Sn", "4i", 0.317, 0, 0.1948], ["Sn", "4i", 0.3357, 0, 0.5728]]}}, "notes_on_the_results": {"notes": ["The relaxed crystal is itself among the listed phases, one built by analogy with a form of Ni₄Au₂Si₇.", "No lower state came from starting with parallel spins."]}, "run_times": {"relaxation_and_ground_state": ["The learned potential PET-OMat, first guess at the structure, which DFT may not use (13 atoms): 8 s on 4 vCPUs (Intel Xeon).", "r²SCAN single point, 2 runs (13 atoms): 19 s (144 k-points, light settings) and 32 s (36 k-points, spin-polarised) on 4 vCPUs.", "r²SCAN single point, 3 runs (13 atoms): from 7 s (144 k-points, spin-polarised, light settings) to 25 s (441 k-points) on 16 vCPUs, summing to 50 s.", "r²SCAN relaxation, 2 runs (13 atoms, 5 steps): 19 s (144 k-points) and 23 s (441 k-points) on 16 vCPUs.", "r²SCAN single point with band energies (13 atoms, 200 k-points, bands at 239 k-points): 54 s on 16 vCPUs (Intel Xeon).", "r²SCAN single point with density of states (13 atoms, 108 k-points, 864-point k-mesh for the density of states): 18 s on 16 vCPUs (Intel Xeon).", "r²SCAN+SOC single point with density of states (13 atoms, 108 k-points, 864-point k-mesh for the density of states): 84 s on 16 vCPUs (Intel Xeon).", "Together these used 70 vCPU-minutes."]}}